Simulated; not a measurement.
{"formula": "Ca3LaMn2Ir2O12", "space_group": "P1", "property": "plasma frequency and Fermi velocity", "method": {"name": "r²SCAN+U (U = 1.7 eV on Mn)", "program": "The DFT code and BoltzTraP2 26.3.1", "known_error": "In our tests on 28 metals, its plasma frequencies missed the measured ones by 13% in the median and were mostly too high, most of all in the magnets Fe and FeSn, at 1.7 and 2.6 times the measured."}, "notes": ["BoltzTraP2 interpolated the bands from 3266 irreducible k-points. The sums over the Fermi surface are at 300 K, without spin–orbit coupling. The plasma frequency is Drude's, unscreened. All electrons are taken to have one mean free path λ, which isn't calculated. Correlations that make electrons heavier are left out.", "These figures depend on the U, and this method can leave a real Mott insulator metallic.", "These are the figures of the magnetic order that is given, and can change much with that order.", "The remaining notes are on the crystal's structure and ground state.", "The magnetic orders were compared without spin–orbit coupling, which is strong on Ir, and can change which is lowest.", "r²SCAN+U can choose the wrong magnetic order, or give one to a crystal that really has none."], "caution": "The crystal's structure or ground state is in some doubt; see the notes after the results.", "structure": {"cell": {"a": 5.449, "b": 5.614, "c": 7.624, "alpha": 90.3, "beta": 90.19, "gamma": 88.32}, "sites": [["Ca", "1a", 0, 0, 0], ["Ca", "1a", 0.0228, 0.1137, 0.4999], ["Ca", "1a", 0.4965, 0.6169, 0.5014], ["La", "1a", 0.5208, 0.513, 0.002], ["Mn", "1a", 0.0116, 0.5578, 0.7442], ["Mn", "1a", 0.5116, 0.0581, 0.2562], ["Ir", "1a", 0.0123, 0.5569, 0.2554], ["Ir", "1a", 0.5111, 0.059, 0.747], ["O", "1a", 0.0891, 0.5852, -0.0028], ["O", "1a", 0.2015, 0.8424, 0.3016], ["O", "1a", 0.2218, 0.867, 0.7043], ["O", "1a", 0.3184, 0.3543, 0.3005], ["O", "1a", 0.3131, 0.3628, 0.7043], ["O", "1a", 0.418, 0.0771, 1.0033], ["O", "1a", 0.6079, 0.0274, 0.4997], ["O", "1a", 0.7161, 0.7622, 0.792], ["O", "1a", 0.7136, 0.7671, 0.2082], ["O", "1a", 0.798, 0.2525, 0.8009], ["O", "1a", 0.8243, 0.2712, 0.2002], ["O", "1a", 0.9148, 0.5263, 0.5032]], "relaxed_in": "r²SCAN+U (U = 1.7 eV on Mn)", "starting_structure": "a calculated one from the Alexandria database"}, "values": {"plasma_frequency_eV": 0.88, "rms_fermi_velocity_1e5_m_per_s": 1.23, "resistivity_times_mean_free_path_1e-16_ohm_m2": 84.2, "lowest_plasma_frequency_eV": 0.65, "highest_plasma_frequency_eV": 1.06, "resistivity_times_mean_free_path_along_best_axis_1e-16_ohm_m2": 62.3, "resistivity_times_mean_free_path_along_worst_axis_1e-16_ohm_m2": 133, "spin_polarisation_of_current_percent": 100}, "ground_state": {"method": "r²SCAN+U", "program": "dft", "energy_above_hull_meV_per_atom": 45, "magnetic_order": "ferrimagnetic", "kind_of_order_is_decided_in_this_method": false}, "notes_on_the_results": {"notes": ["The plasma frequency is 1.06 eV at 8° from [1−10], 0.87 at 10° from [110] and 0.65 at 7° from c, with a root mean square of 0.88.", "The resistivity times λ is 62.3 × 10⁻¹⁶ Ω m² at 7° from [1−10], 82.7 at 7° from [110] and 133 at 9° from c, with a harmonic mean of 84.2.", "The mean plasma frequency is 0.88 eV for the majority spin and 0.00 eV for the minority spin, which add in squares. In these sums the two spins have 0.23 and 0.00 states per eV and atom. With one relaxation time, the current's spin polarisation is 100%, in favour of the majority spin.", "The remaining notes are on the crystal's structure and ground state.", "The crystal comes out as a metal with its U, which suits insulators: a U favours moments, and an order of charges or orbitals that would open a gap can be missed.", "Spin–orbit coupling takes the ground state's density of states at the Fermi level from 0.26 to 0.32 per eV per atom."]}, "run_times": {"this_property": ["r²SCAN+U single point with band energies, 15 runs (20 atoms, 432 k-points, spin-polarised): from 2.8 min (bands at 166 k-points) to 6.0 min (bands at 467 k-points) on 16 vCPUs (AMD EPYC), summing to 60 min.", "BoltzTraP2, band interpolation and Boltzmann transport, 3 runs (20 atoms, 10 bands): from 3 s (166 irreducible k-points) to 6 s (1,190 irreducible k-points) on 4 vCPUs (Intel Xeon), summing to 12 s.", "BoltzTraP2, band interpolation and Boltzmann transport (20 atoms, 10 bands, 3,266 irreducible k-points): 31 s on 32 vCPUs (AMD EPYC).", "Together these used 16 vCPU-hours."]}}